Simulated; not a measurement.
{"formula": "Na3LiPa2S6", "space_group": "C2/m", "property": "Bader charges", "method": {"name": "r²SCAN, with Bader's analysis of the density", "program": "our DFT code", "known_error": "In our tests on over 100 crystals, our DFT code's and VASP's mean charges of an element differed by 0.01 e in the median, and by about 0.3 e at most, in perchlorates, where our DFT code's match a calculation with all the electrons."}, "notes": ["A Bader charge is not an oxidation state: in a salt it's usually smaller, and in an alloy it also counts how the atoms share the space.", "Our own script averages the atoms' charges, and gives any maximum of the density on a bond between two like atoms of a non-metal or metalloid to those atoms.", "The values leave out spin–orbit coupling.", "The remaining notes are on the crystal's structure and ground state.", "Few compounds of Pa have been made, so a missing competing phase is likelier than usual.", "A partly filled 5f shell has several states in r²SCAN, and a calculation can end in one that is up to 0.1 eV per atom above the lowest, with another gap and another ranking of the magnetic orders.", "r²SCAN puts the filled 5f levels of protactinium too high and the empty ones too low, so the real gap may be much wider than r²SCAN's.", "With spin–orbit coupling a gap in r²SCAN is usually too narrow, so it needn't be nearer the real one than the gap without.", "r²SCAN can choose the wrong magnetic order, or give one to a crystal that really has none."], "caution": "The crystal's structure or ground state is in some doubt; see the notes after the results.", "values": {"mean_charges_e": {"Na": 0.87, "Li": 0.92, "Pa": 2.24, "S": -1.33}, "mean_basin_volumes_Å3": {"Na": 9.4, "Li": 4.2, "Pa": 20.1, "S": 34.0}}, "structure": {"cell": {"a": 6.967, "b": 12.056, "c": 6.985, "beta": 109.41}, "sites": [["Na", "2a", 0, 0, 0], ["Na", "4g", 0, 0.3381, 0], ["Li", "2d", 0, 0.5, 0.5], ["Pa", "4h", 0, 0.1671, 0.5], ["S", "4i", 0.2338, 0, 0.7302], ["S", "8j", 0.2481, 0.3286, 0.7293]], "relaxed_in": "r²SCAN", "starting_structure": "a calculated one from the Alexandria database"}, "ground_state": {"method": "r²SCAN", "program": "our DFT code", "energy_above_hull_meV_per_atom": 1, "magnetic_order": "antiferromagnetic"}, "notes_on_the_results": {"notes": ["The remaining notes are on the crystal's structure and ground state.", "The ground state's moments on protactinium are the spins alone, without the orbital moments that spin–orbit coupling brings. The real moments on protactinium, and their order, may be quite different, or they may vanish."]}, "run_times": {"this_property": ["Our DFT code, r²SCAN single point with Bader charges (12 atoms, 135 k-points, spin-polarised): 84 s on 16 vCPUs (Intel Xeon)."]}}